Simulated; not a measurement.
{"what": "The least recoil energy that knocks HfF off a surface, as in sputtering and in the ion step of plasma atomic layer etching", "surface": "bare amorphous HfO₂, then modified (O replaced by 2 F: 6 in the cell, or 5.0 per nm²)", "kick": "It's given to the group HfF, led by its Hf, with ligands that it shared with its neighbours, along the outward normal. All its atoms get the same velocity, whereas a real collision usually hits one. Of a recoil of the Hf alone, only 90% would be the motion of the group as a whole, so its threshold could be quite different.", "series": "Other records change the material, its ending, the modifier, its coverage, the kicked atoms or the angle.", "method": "Born–Oppenheimer molecular dynamics in plane-wave PAW DFT, with r²SCAN in VASP, a cutoff of 400 eV and no dipole correction. It has Γ alone, Gaussian smearing of 0.08 eV, whose free energy it follows, and the PAW files F, H, Hf_pv and O.", "search": "The kicked atoms are given one common velocity, and the rest start still, at 0 K. Velocity Verlet moves them on VASP's forces, with no thermostat and a time step that keeps each move under about 0.1 Å. As bonds stretch, the electrons are solved again from spin-polarised starts, and a lower state is taken. A trial near the threshold then goes back to about where that state became the lower. The energy that it still gains is added to the outward motion of the kicked atoms and their ligands. A trial ends once the leading atom has turned back, or has come clear, with whatever it carries, by 2.5 Å more than the covalent radii's sum and at least 4 Å, or by 0.8 Å less once it's over the whole slab and pulled by under 0.2 eV/Å. One that does neither in 1.6 ps or 700 steps, or that nears the slab's next image, counts as not leaving. One that is clear counts as leaving if it has energy to spare. That is its kinetic energy along the normal, less the binding that remains and the numerical drift of the total energy, of which a hot molecule, or one with atoms that weren't kicked, is charged only its rise's share. The binding comes from the slab and the fragment calculated apart, each neutral and as it stands. Kicks are tried until one that takes it off and one that doesn't lie within 6%. That assumes that a stronger kick never does less, which can fail where the atom runs into others or can take them with it.", "limits": "This is one site and one direction, and counts only the first flight. What leaves is taken to be neutral, and the electrons stay in their lowest state that was found. Their total spin is free to change, which a real flight may be too quick for, and would then cost more. There are no vibrations, which would spread the threshold, and no spin–orbit coupling, which would lower it for a heavy open-shell atom. It isn't the ion energy at which sputtering begins, since an ion passes on only part of its energy, and that has to be turned outwards.", "check_against_measurements": "Three thresholds in r²SCAN were checked against electron-beam damage. A threshold's largest part is the energy to free an atom, which was checked by 24 elements' cohesive energies, without zero-point or spin–orbit terms. In r²SCAN those are a mean of 0.36 eV (6%) off, and the differences between elements 0.51 eV (25%), of which 94% have the right sign. The three thresholds meet the marks that were set beforehand, and those differences miss theirs, of 20%. Neither check has a surface of this sort, so it's unchecked.", "slab": "Hf₂₈F₁₂H₆O₅₃, over 119 Å². The slab was cut from a glass that the learned potential PET-MAD-S 1.6 quenched from the melt, and that r²SCAN+rVV10 relaxed to zero stress. Its lower part is held, and carries three split water molecules. That potential placed the water, and annealed the slab, and r²SCAN+rVV10 then chose among several forms. Of the surface before its modification: This is one patch of 1.2 nm² of one glass, whose sites differ from each other and from other patches'. The modified layer is the lowest, in r²SCAN+rVV10 in our DFT code, of those that learned potentials proposed after 11,725 trial structures. A plasma leaves a layer that is less ordered, and often thicker. Its lattice is r²SCAN+rVV10's, from our DFT code. Its free atoms were relaxed in r²SCAN in VASP, to a largest force of 0.04 eV/Å.", "threshold_in_r²SCAN": {"no_threshold": "The search was stopped unfinished, for want of computing time. A kick of 20.6 eV took the Hf off, as HfF₂O. One of 16.63 eV didn't."}, "the_kicked_atoms": {"about": "In r²SCAN, before the kick. Bonds are judged by distance, up to 1.25 times the covalent radii's sum, but none is counted between a compound's cations, and only one for an H on a non-metal. Bader's charges scatter by about 0.1 e between like atoms.", "kicked_mass_Da": 197.5, "depth_of_the_Hf_under_the_highest_atom_Å": 3.51, "bonds_to_the_rest_Å": {"Hf–O": [2.0, 2.03, 2.09, 2.1], "Hf–F": [2.12], "F–Hf": [2.07]}, "bonds_within_the_group_Å": {"Hf–F": [2.13]}, "Bader_charges_e": {"the_kicked_Hf": 2.66, "the_whole_group": 1.92, "mean_of_the_atoms_that_hold_it": {"F": -0.8, "Hf": 2.8, "O": -1.31}}, "the_slab's_gap_on_these_k_points_eV": 4.44}, "frozen_removal_energy": {"about": "The energy to take the kicked atoms far away with every atom frozen, theirs and the slab's, as single points on the r²SCAN structure. The slab and the free atoms are each neutral, and each the lowest that a few starting spins led to. The other methods start from r²SCAN's electronic states, and only rVV10 has long-range dispersion. Nothing relaxes, so it's more than a desorption energy.", "eV": {"r²SCAN": 21.85, "r²SCAN+rVV10": 22.24, "PBEsol": 21.63, "RPBE": 19.13, "HSE06": 21.7}, "the_methods": "agree that it costs energy", "spread_eV": 3.1, "spread_%_of_r²SCAN's": 14.2, "moments_in_r²SCAN_μB": {"free HfF": 1, "the slab that is left": 3.0}}, "trials_in_r²SCAN": [{"kick_eV": 16.63, "outcome": "the Hf turned back", "after_fs": 259, "steps_calculated": 118, "highest_rise_of_the_group's_centre_Å": 3.35, "drift_of_the_total_energy_%_of_the_kick": 4.7}, {"kick_eV": 20.6, "outcome": "HfF₂O leaves", "after_fs": 480, "steps_calculated": 223, "highest_rise_of_the_group's_centre_Å": 5.52, "binding_that_remains_eV": 0.01, "spare_eV": 0.04, "drift_of_the_total_energy_%_of_the_kick": 4.8}, {"kick_eV": 22.93, "outcome": "HfF₂O leaves", "after_fs": 299, "steps_calculated": 152, "highest_rise_of_the_group's_centre_Å": 5.66, "binding_that_remains_eV": 0.0, "spare_eV": 1.39, "drift_of_the_total_energy_%_of_the_kick": 3.5}, {"kick_eV": 24.19, "outcome": "HfFO leaves", "after_fs": 298, "steps_calculated": 141, "highest_rise_of_the_group's_centre_Å": 5.65, "kinetic_energy_along_the_normal_eV": 0.94, "binding_that_remains_eV": 0.17, "spare_eV": 0.52, "gained_by_changes_of_spin_state_eV": 0.04, "drift_of_the_total_energy_%_of_the_kick": 2.4}, {"kick_eV": 25.52, "outcome": "HfFO₂ leaves", "after_fs": 293, "steps_calculated": 126, "highest_rise_of_the_group's_centre_Å": 5.77, "kinetic_energy_along_the_normal_eV": 1.09, "binding_that_remains_eV": 0.46, "spare_eV": 0.31, "gained_by_changes_of_spin_state_eV": 0.02, "drift_of_the_total_energy_%_of_the_kick": 2.4}, {"kick_eV": 30.89, "outcome": "HfFO₂ leaves", "after_fs": 170, "steps_calculated": 82, "highest_rise_of_the_group's_centre_Å": 5.86, "kinetic_energy_along_the_normal_eV": 8.14, "binding_that_remains_eV": 0.72, "spare_eV": 7.05, "drift_of_the_total_energy_%_of_the_kick": 1.5}], "the_slowest_flight_that_left": {"about": "In r²SCAN, after the kick of 20.6 eV. The rise, the kinetic energy and the pull are along the normal, for the centre of mass of the kicked atoms with any ligands that hung on them, less any that have broken away. Their moment is that within the PAW spheres, which hold only part of it.", "columns": ["fs", "rise_Å", "kinetic_energy_eV", "the_cell's_potential_energy_eV", "pull_back_eV_per_Å", "moment_μB"], "rows": [[13.21, 0.58, 18.29, 2.13, 6.78, 0.0], [24.11, 1.02, 14.84, 4.74, 8.49, 0.0], [38.87, 1.54, 10.59, 7.54, 7.59, 0.0], [55.55, 2.03, 7.41, 9.94, 5.51, 0.0], [76.83, 2.53, 4.21, 11.38, 7.4, 0.0], [107.7, 3.04, 2.68, 12.49, -2.64, 0.0], [136.85, 3.5, 2.25, 12.55, 0.49, 0.0], [174.52, 4.0, 1.36, 12.78, 2.22, 0.0], [231.84, 4.51, 0.47, 14.37, 0.44, 0.0], [389.52, 5.01, 0.05, 16.03, -3.9, 0.0], [477.2, 5.5, 14.31, -1.21, 0.0]], "as_HfF₂O_comes_clear": {"angle_from_the_normal_deg": 42, "kinetic_energy_of_its_sideways_motion_eV": 0.26, "kinetic_energy_of_its_rotation_and_vibration_eV": 2.23, "kinetic_energy_of_the_slab_eV": 4.42, "largest_move_of_an_atom_of_the_slab_Å": 1.0}}, "tests_of_the_method": {"The frozen removal energy in r²SCAN on a shifted 2×2 mesh": {"eV": 21.85, "difference_eV": 0.0, "difference_%": 0.0}}, "structure": {"about": "In Å, with atoms counted from 0.", "cell": [[11.045, 0.0, 0.0], [-0.301, 10.819, 0.0], [0.0, 0.0, 26.9]], "symbols": ["O", "O", "O", "Hf", "Hf", "O", "O", "O", "Hf", "O", "Hf", "Hf", "O", "O", "O", "O", "O", "Hf", "O", "Hf", "Hf", "O", "O", "O", "O", "O", "O", "Hf", "O", "O", "Hf", "O", "Hf", "Hf", "O", "Hf", "O", "O", "O", "Hf", "O", "H", "H", "O", "H", "H", "O", "H", "H", "O", "Hf", "O", "O", "O", "O", "O", "Hf", "Hf", "O", "O", "Hf", "O", "O", "Hf", "O", "O", "O", "Hf", "O", "Hf", "O", "Hf", "O", "O", "O", "Hf", "Hf", "Hf", "Hf", "O", "O", "Hf", "O", "Hf", "O", "O", "F", "O", "F", "F", "F", "F", "F", "F", "F", "F", "F", "F", "F"], "positions": [[4.261, 1.958, 4.916], [9.528, 8.735, 4.066], [10.165, 4.413, 4.75], [1.026, 4.792, 4.981], [-0.088, 9.996, 4.558], [4.146, 7.474, 2.655], [6.901, 8.256, 4.61], [1.971, 3.436, 3.627], [3.057, 7.979, 4.209], [5.046, 4.194, 6.951], [2.333, 1.742, 4.914], [5.618, 2.347, 6.356], [9.872, 0.572, 5.287], [7.57, 2.533, 5.751], [1.544, 9.102, 3.87], [0.983, 5.385, 6.872], [2.018, 6.307, 4.3], [8.725, 8.243, 5.782], [9.403, 6.454, 6.39], [8.717, 4.309, 6.109], [5.617, 9.168, 6.042], [10.53, 9.066, 6.431], [4.279, 2.08, 8.061], [5.564, 0.263, 6.567], [1.72, 0.124, 5.932], [3.958, 7.954, 6.117], [6.887, 7.56, 6.973], [8.797, 1.012, 6.78], [7.66, 9.826, 6.836], [9.74, 2.813, 7.216], [-0.152, 6.857, 7.828], [7.726, 4.499, 7.956], [0.732, 10.249, 7.7], [0.517, 3.438, 7.92], [1.548, 3.061, 6.13], [6.206, 5.764, 7.69], [1.466, 8.172, 7.661], [6.846, 1.814, 8.203], [5.192, 9.052, 8.168], [3.387, 7.977, 8.179], [6.962, 5.309, 5.578], [6.879, 6.044, 4.958], [6.892, 8.544, 3.691], [1.034, 0.885, 3.479], [0.503, 1.544, 3.021], [2.618, 3.776, 3.006], [4.565, 9.685, 4.312], [4.377, 10.627, 4.22], [3.936, 6.808, 2.0], [4.213, 6.147, 8.339], [4.008, 3.966, 8.769], [9.415, 8.119, 8.779], [10.0, 0.192, 8.218], [10.314, 5.028, 8.634], [5.753, 4.249, 9.735], [2.781, 10.189, 8.617], [5.23, 0.329, 8.645], [7.356, 8.709, 8.803], [1.003, 1.499, 8.39], [3.792, 2.802, 10.513], [7.507, 3.174, 9.561], [-0.052, 3.105, 10.288], [0.405, 6.842, 9.924], [5.169, 3.362, 11.845], [6.905, 6.78, 9.384], [0.418, 9.88, 9.716], [6.626, 10.45, 9.628], [10.736, 1.031, 9.982], [8.325, 4.699, 10.774], [10.311, 5.112, 10.616], [8.823, 1.74, 10.211], [2.192, 10.055, 10.701], [2.035, 4.033, 9.165], [6.515, 2.111, 11.108], [2.943, 8.096, 10.188], [10.081, 8.553, 10.732], [7.415, 6.586, 11.303], [7.566, 11.162, 11.36], [5.242, -2.355, 13.007], [9.523, 10.475, 11.255], [0.963, 5.018, 11.766], [1.922, 3.193, 11.091], [9.459, 6.768, 11.603], [1.914, 6.847, 11.373], [7.915, 8.592, 10.855], [1.277, 11.946, 11.129], [3.399, 5.397, 10.95], [0.941, 8.571, 11.817], [7.869, 11.802, 13.133], [5.188, -2.313, 14.881], [3.676, -1.152, 12.491], [6.313, -0.78, 12.437], [5.425, 2.595, 13.556], [3.089, 3.44, 12.76], [7.082, -3.344, 13.186], [5.676, -3.309, 11.284], [3.616, -3.638, 12.943], [4.09, 10.976, 10.556], [6.433, -5.688, 12.266]], "held_atoms": [0, 1, 2, 3, 4, 5, 6, 7, 8, 9, 10, 11, 12, 13, 14, 15, 16, 17, 18, 19, 20, 21, 22, 23, 24, 25, 26, 27, 28, 29, 30, 31, 32, 33, 34, 35, 36, 37, 38, 39, 40, 41, 42, 43, 44, 45, 46, 47, 48], "kicked_atoms": [83, 96], "direction_of_the_kick": [0, 0, 1], "moves_of_over_0.2_Å_by_the_end_of_the_trial_at_20.6_eV": {"O 52": [0.12, 0.14, -0.08], "O 55": [0.11, 0.17, -0.09], "O 62": [-0.18, 0.3, 0.02], "Hf 63": [-0.22, 0.0, -0.09], "Hf 69": [0.05, 0.19, 0.23], "Hf 71": [0.27, 0.02, -0.25], "Hf 75": [-0.24, -0.11, -0.19], "Hf 76": [-0.16, -0.16, -0.04], "Hf 78": [0.16, 0.0, -0.22], "O 80": [-0.4, -0.55, 0.27], "Hf 81": [-0.26, -0.08, 0.15], "O 82": [-0.19, 0.06, -0.01], "Hf 83": [-1.33, -1.7, 5.85], "O 84": [-0.24, 0.05, -0.01], "F 86": [-1.73, 1.67, 7.89], "O 87": [-0.83, -5.04, 5.77], "F 88": [0.26, 0.17, -0.11], "F 89": [-0.67, -0.51, -0.53], "F 91": [0.18, 0.16, 0.18], "F 92": [-0.64, -0.42, -0.22], "F 93": [0.1, 0.57, -0.17], "F 95": [-0.19, -0.1, -0.2], "F 96": [-2.68, -1.85, 2.41]}}, "run_times": ["r²SCAN relaxation in VASP (99 atoms): 951 s on 16 vCPUs (AMD EPYC).", "single point in VASP (r²SCAN), 9 runs (95 to 99 atoms): 126 to 1,748 s each on 16 vCPUs (AMD EPYC, Intel Xeon).", "single points of a free atom or molecule in VASP, in several spin states (r²SCAN), 6 runs (2 to 4 atoms): 166 to 464 s each on 16 vCPUs (AMD EPYC, Intel Xeon).", "a leg of a r²SCAN trajectory in VASP, 35 runs (99 atoms): 627 to 7,438 s each on 16 vCPUs (AMD EPYC, Intel Xeon).", "single points in VASP (r²SCAN, r²SCAN+rVV10, PBEsol, RPBE), 2 runs (97 to 99 atoms): 639 to 1,206 s each on 16 vCPUs (AMD EPYC).", "single points of a free atom or molecule in VASP, in several spin states (r²SCAN, r²SCAN+rVV10, PBEsol, RPBE) (2 atoms): 173 s on 16 vCPUs (AMD EPYC).", "r²SCAN single point in VASP, with Bader's charges by critic2 (99 atoms): 226 s on 16 vCPUs (AMD EPYC).", "single points in VASP (r²SCAN, HSE06), 2 runs (97 to 99 atoms): 1,128 to 3,323 s each on 16 vCPUs (AMD EPYC).", "single points of a free atom or molecule in VASP, in several spin states (r²SCAN, HSE06) (2 atoms): 264 s on 16 vCPUs (Intel Xeon)."]}